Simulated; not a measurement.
{"material": "amorphous SiO₂/largely crystalline HfO₂ with an oxide layer of 75% La and 25% Sn", "family": "dipole layers between amorphous silica and largely crystalline hafnia", "design": {"dopant": "Sn", "codopant": "La", "share": 75}, "added_cations_1e14_per_cm2": {"La": 5.44, "Sn": 1.81}, "method": "Learned potentials made this structure. NEP89 quenched the two films, and PET-MAD relaxed them, and then, with every mass set to 25 u, melted the middle of the stack at 5000 K, held it at 3200 K for 4.5 ps, cooled it to 1400 K in 9 ps and then to 100 K, and relaxed it. r²SCAN at 500 eV (PAW, Γ point, dipole correction) then relaxed it for up to 12 steps, towards 0.12 eV/Å. Atoms tagged 0 stayed where the potentials put them, and those tagged 2 moved as one body. The undoped stacks' and crystalline oxides' values were calculated beforehand in the DFT code, with the same PAW files. A threshold shift is the vacuum step of a blank, which is the same stack with a layer of HfO₂, less this stack's.", "check_against_measurements": "This method missed its check: for six elements, differences between mean shifts were 0.32 V off, where 0.25 was allowed and predicting no change gives 0.44. That supports a large change's direction, and not its size. The other quantities are unchecked. No measured shift was compared for Sn.", "limits": "There is no silicon channel, gate metal or fixed charge, and the layer was put at the interface by hand. The potentials have no explicit long-range electrostatics. PET-MAD's energies favour large dipoles more than r²SCAN's do, so it probably exaggerates differences between layers. The slab's free faces can set its gap. The melt's height is fixed by an assumed volume for each oxide, which the added thickness mostly repeats.", "note": "This is one small glass. Its step scatters from glass to glass by 0.6 to 1.2 V, depending on the layer, so only the mean of many is a prediction. A state's shares are as the DFT code divides it among the atoms, and another division would give other shares.", "zero_of_the_shifts": "The blank only adds HfO₂ to HfO₂, which should shift nothing, yet its vacuum step lies 0.26 ± 0.05 V from that of the stack with no layer, for an unknown cause. So the zero of these shifts is unsure by about that much, and those from the blank were mostly more negative than the measured ones.", "threshold_shift_of_all_cells_V": {"mean": -0.511, "standard_error": 0.065, "cells": 123, "mean_from_the_stack_with_no_layer": -0.237}, "r2SCAN": {"vacuum_step_hafnia_less_silica_eV": -0.669, "slab_gap_eV": 1.463, "highest_filled_state_shares": {"Si": 0.01, "O": 0.93, "Hf": 0.01, "La": 0.05, "Sn": 0.01}, "lowest_empty_state_shares": {"Si": 0.05, "O": 0.54, "Hf": 0.01, "La": 0.01, "Sn": 0.4}, "threshold_shift_V": -0.182, "largest_force_left_eV_per_angstrom": 1.927, "dopants": {"La": {"effective_coordination_number": 5.57, "oxygen_bond_angstrom": 2.426, "share_of_its_oxygens_on_Si": 0.5, "share_of_its_oxygens_on_Hf": 0.54}, "Sn": {"effective_coordination_number": 4.26, "oxygen_bond_angstrom": 1.997, "share_of_its_oxygens_on_Si": 0.44, "share_of_its_oxygens_on_Hf": 0.44}}, "Si_O_Si_bridges": 40, "oxygens_on_one_Si": 16, "O_O_bonds": 0}, "structure_from_the_learned_potentials": {"cell_angstrom": [10.5, 10.5, 29.0], "elements": "Si O Si O O O O O O Si O O O O Si Si O Si O Si O O O O Si O Si Si O O Si O O Si Si Si O O O Si O Si O O O Si Si Si Si O O O O O O O O O O O Si Si O O Si O O Si O O O O O O O Hf Hf O O Hf O O O Hf O O Hf O Hf O O Hf O Hf O O Hf Hf O O Hf O O Hf O O O O Hf Hf Hf O O O O O Hf O Hf O O O O O O O O Hf Hf O O O Hf Hf Hf O O O O O O Hf Hf O O La O La O O O O La O La O O O O Sn Sn La La O O", "tags": "000101000011010100011110011110011111011001010010000110010001110111100011112121111121212121212111112212112121222211122122222112111221221212221222111111111111111111111", "positions_angstrom": [[9.522, 5.212, 6.256], [1.116, 10.161, 7.467], [8.882, 2.516, 6.25], [1.107, 9.908, 12.099], [2.77, 6.05, 5.424], [7.707, 3.18, 12.534], [8.828, 3.955, 5.473], [6.67, 3.954, 8.822], [2.35, 8.626, 5.542], [1.227, 9.735, 5.877], [0.124, 1.483, 8.722], [9.348, 4.238, 9.814], [7.623, 1.512, 5.983], [4.41, 8.15, 10.008], [9.323, 7.994, 6.196], [3.259, 4.409, 9.009], [2.025, 3.406, 5.162], [4.542, 7.228, 8.707], [2.175, 1.933, 7.212], [1.369, 9.395, 13.67], [8.278, 1.774, 10.118], [1.838, 4.035, 9.722], [0.087, 9.606, 14.685], [5.944, 7.46, 7.888], [6.15, 8.318, 6.508], [1.981, 1.921, 15.819], [8.118, 7.591, 11.56], [10.311, 7.483, 9.257], [2.095, 0.328, 9.831], [8.635, 5.38, 7.624], [1.447, 2.0, 5.755], [9.798, 10.198, 10.176], [5.91, 2.174, 10.804], [6.803, 7.244, 16.321], [1.174, 3.788, 12.9], [0.38, 4.717, 10.163], [1.71, 0.561, 5.034], [4.174, 3.089, 9.29], [6.799, 9.091, 18.551], [3.375, 7.465, 5.992], [9.518, 6.581, 5.414], [7.422, 1.961, 11.558], [7.717, 8.217, 6.088], [4.19, 5.716, 9.315], [3.365, 7.484, 7.618], [2.111, 4.739, 6.138], [0.84, 9.84, 10.526], [8.258, 4.146, 8.599], [6.875, 0.624, 7.149], [3.033, 4.495, 7.433], [9.944, 7.774, 7.702], [7.401, 0.518, 12.23], [0.409, 4.756, 11.77], [5.924, 9.937, 6.601], [8.842, 2.826, 7.847], [1.023, 8.416, 9.826], [4.935, 7.755, 5.537], [0.576, 4.932, 6.636], [10.242, 9.147, 5.508], [0.558, 6.07, 9.323], [9.164, 0.806, 9.159], [5.739, 2.671, 9.267], [5.98, 1.523, 8.141], [6.699, 8.204, 11.073], [5.142, 8.134, 11.498], [9.014, 7.491, 10.182], [5.532, 8.241, 16.458], [1.67, 0.915, 8.365], [10.326, 1.927, 5.878], [8.086, 10.448, 7.994], [7.91, 6.131, 12.162], [4.816, 6.935, 12.548], [1.309, 4.717, 16.582], [7.062, 3.956, 18.895], [1.418, 4.672, 23.961], [1.717, 6.146, 15.152], [8.424, 6.117, 22.431], [3.014, 6.091, 18.46], [4.728, 3.531, 16.156], [10.408, 2.218, 19.768], [8.38, 6.331, 20.212], [8.549, 8.965, 20.288], [6.666, 2.281, 21.955], [10.222, 7.824, 19.76], [1.412, 2.229, 23.899], [9.807, 1.289, 18.143], [3.167, 3.524, 23.538], [1.261, 6.233, 20.329], [6.668, 3.531, 23.542], [3.787, 1.108, 17.866], [4.921, 9.923, 23.958], [3.241, 1.854, 19.609], [10.165, 7.524, 21.94], [1.247, 5.114, 18.526], [8.416, 1.313, 20.304], [1.429, 8.737, 19.84], [10.212, 8.177, 16.171], [3.065, 7.612, 19.796], [6.671, 10.251, 22.145], [8.424, 9.929, 23.956], [6.839, 7.573, 19.852], [3.171, 4.995, 22.146], [1.91, 7.87, 13.73], [8.527, 5.081, 18.143], [10.168, 10.25, 22.134], [4.629, 3.328, 19.481], [3.166, 2.274, 21.95], [10.209, 6.54, 14.96], [4.922, 0.866, 22.436], [10.171, 8.778, 23.524], [1.419, 0.863, 22.423], [10.16, 2.278, 21.944], [4.894, 0.081, 15.724], [1.756, 3.201, 19.049], [4.655, 9.476, 12.261], [8.42, 2.236, 23.907], [4.922, 6.114, 22.434], [6.963, 6.54, 17.884], [3.173, 8.776, 23.528], [6.682, 7.529, 21.949], [3.175, 7.523, 21.945], [3.173, 10.247, 22.137], [4.915, 4.675, 23.966], [4.11, 8.968, 18.894], [8.755, 4.263, 16.421], [1.421, 7.481, 23.893], [4.947, 0.935, 20.372], [5.198, 10.053, 17.67], [6.413, 2.302, 19.771], [8.431, 7.485, 23.906], [6.67, 5.002, 22.152], [9.775, 9.066, 18.017], [8.419, 0.87, 22.429], [1.42, 6.109, 22.427], [8.406, 10.344, 18.788], [4.914, 2.232, 23.911], [10.145, 6.485, 18.136], [4.926, 7.482, 23.904], [8.42, 4.68, 23.963], [10.17, 4.996, 22.142], [5.053, 6.623, 20.259], [6.676, 8.779, 23.534], [10.167, 3.525, 23.534], [1.422, 9.923, 23.948], [9.937, 4.063, 19.162], [0.032, 2.582, 16.108], [4.378, 2.368, 13.768], [4.937, 4.975, 17.776], [8.81, 8.557, 12.66], [6.526, 5.98, 15.34], [3.745, 6.249, 15.299], [2.642, 10.324, 14.045], [3.574, 1.097, 12.127], [2.279, 4.754, 13.634], [8.605, 5.019, 13.93], [10.482, 3.52, 13.978], [6.704, 1.03, 18.221], [1.445, 1.038, 20.34], [1.806, 2.497, 12.227], [3.891, 1.795, 15.669], [8.23, 10.089, 13.828], [4.166, 8.492, 14.466], [4.744, 4.816, 13.898], [1.592, 7.718, 16.442], [8.148, 8.032, 15.98]]}, "structure_after_r2SCAN": {"cell_angstrom": [10.5, 10.5, 29.0], "elements": "Si O Si O O O O O O Si O O O O Si Si O Si O Si O O O O Si O Si Si O O Si O O Si Si Si O O O Si O Si O O O Si Si Si Si O O O O O O O O O O O Si Si O O Si O O Si O O O O O O O Hf Hf O O Hf O O O Hf O O Hf O Hf O O Hf O Hf O O Hf Hf O O Hf O O Hf O O O O Hf Hf Hf O O O O O Hf O Hf O O O O O O O O Hf Hf O O O Hf Hf Hf O O O O O O Hf Hf O O La O La O O O O La O La O O O O Sn Sn La La O O", "tags": "000101000011010100011110011110011111011001010010000110010001110111100011112121111121212121212111112212112121222211122122222112111221221212221222111111111111111111111", "positions_angstrom": [[9.522, 5.212, 6.256], [1.116, 10.161, 7.467], [8.882, 2.516, 6.25], [1.014, 9.886, 11.882], [2.77, 6.05, 5.424], [8.007, 3.176, 12.518], [8.828, 3.955, 5.473], [6.67, 3.954, 8.822], [2.35, 8.626, 5.542], [1.227, 9.735, 5.877], [0.152, 1.474, 8.777], [9.365, 4.192, 9.812], [7.623, 1.512, 5.983], [4.438, 8.255, 9.934], [9.323, 7.994, 6.196], [3.301, 4.386, 8.996], [2.025, 3.406, 5.162], [4.542, 7.228, 8.707], [2.175, 1.933, 7.212], [1.665, 9.432, 13.29], [8.481, 1.572, 10.226], [1.876, 3.942, 9.652], [0.309, 9.656, 14.281], [5.944, 7.46, 7.888], [6.15, 8.318, 6.508], [2.771, 2.189, 15.405], [8.024, 7.31, 11.324], [10.394, 7.361, 9.183], [2.197, 0.235, 9.738], [8.635, 5.38, 7.624], [1.447, 2.0, 5.755], [9.883, 9.935, 9.918], [6.178, 2.175, 10.819], [7.451, 7.714, 15.905], [1.458, 3.881, 12.635], [0.427, 4.658, 10.028], [1.71, 0.561, 5.034], [4.25, 3.087, 9.396], [7.545, 9.506, 18.171], [3.375, 7.465, 5.992], [9.518, 6.581, 5.414], [7.687, 1.926, 11.615], [7.717, 8.217, 6.088], [4.203, 5.719, 9.342], [3.365, 7.484, 7.618], [2.111, 4.739, 6.138], [0.952, 9.712, 10.308], [8.258, 4.146, 8.599], [6.875, 0.624, 7.149], [3.033, 4.495, 7.433], [9.944, 7.774, 7.702], [7.792, 0.553, 12.535], [0.533, 4.85, 11.635], [5.924, 9.937, 6.601], [8.842, 2.826, 7.847], [1.154, 8.232, 9.766], [4.935, 7.755, 5.537], [0.576, 4.932, 6.636], [10.242, 9.147, 5.508], [0.624, 5.944, 9.104], [9.227, 0.681, 9.102], [5.814, 2.648, 9.292], [5.98, 1.523, 8.141], [6.869, 8.295, 10.797], [5.319, 8.415, 11.31], [9.131, 7.181, 10.153], [6.108, 8.549, 16.174], [1.67, 0.915, 8.365], [10.326, 1.927, 5.878], [8.086, 10.448, 7.994], [7.548, 5.919, 11.946], [5.051, 7.283, 12.423], [2.027, 5.05, 16.203], [7.834, 4.471, 18.597], [2.272, 5.05, 23.538], [2.316, 6.267, 14.59], [9.277, 6.495, 22.008], [3.812, 6.515, 17.964], [5.627, 3.915, 15.682], [11.238, 2.565, 19.407], [9.25, 6.728, 19.769], [9.347, 9.372, 19.91], [7.52, 2.659, 21.532], [11.005, 8.19, 19.384], [2.265, 2.606, 23.475], [10.686, 1.555, 17.803], [4.02, 3.902, 23.114], [2.094, 6.597, 19.894], [7.522, 3.909, 23.118], [4.626, 1.581, 17.448], [5.775, 10.3, 23.534], [4.085, 2.263, 19.236], [11.018, 7.902, 21.517], [2.094, 5.466, 18.154], [9.238, 1.722, 19.886], [2.22, 9.067, 19.385], [10.882, 8.234, 15.986], [3.909, 7.98, 19.374], [7.525, 10.629, 21.721], [9.277, 10.307, 23.532], [7.687, 7.982, 19.448], [4.025, 5.373, 21.722], [2.223, 7.93, 13.204], [9.332, 5.446, 17.779], [11.021, 10.628, 21.711], [5.444, 3.737, 19.028], [4.019, 2.652, 21.527], [10.727, 6.674, 14.751], [5.775, 1.244, 22.012], [11.024, 9.156, 23.1], [2.272, 1.24, 22.0], [11.013, 2.656, 21.521], [5.583, 0.416, 15.322], [2.575, 3.562, 18.634], [5.007, 9.806, 12.034], [9.273, 2.614, 23.484], [5.775, 6.491, 22.011], [7.964, 7.067, 17.379], [4.026, 9.154, 23.105], [7.535, 7.907, 21.526], [4.028, 7.9, 21.522], [4.027, 10.625, 21.714], [5.769, 5.052, 23.542], [4.799, 9.43, 18.466], [9.317, 4.438, 16.12], [2.274, 7.859, 23.47], [5.805, 1.329, 19.925], [5.961, 10.488, 17.308], [7.238, 2.739, 19.368], [9.284, 7.863, 23.483], [7.524, 5.38, 21.729], [10.415, 9.346, 17.602], [9.272, 1.248, 22.006], [2.274, 6.486, 22.004], [9.167, 10.746, 18.421], [5.767, 2.609, 23.488], [10.992, 6.859, 17.668], [5.78, 7.86, 23.481], [9.274, 5.057, 23.539], [11.023, 5.374, 21.718], [5.892, 7.05, 19.771], [7.53, 9.157, 23.11], [11.02, 3.903, 23.11], [2.275, 10.3, 23.525], [10.77, 4.377, 18.671], [0.856, 2.94, 15.954], [4.848, 2.721, 13.361], [5.779, 5.405, 17.326], [8.836, 8.016, 12.582], [7.193, 6.416, 14.985], [4.267, 6.42, 14.869], [2.834, 10.437, 13.702], [3.787, 1.381, 11.963], [2.673, 4.865, 13.129], [9.02, 5.221, 13.828], [10.888, 3.745, 13.86], [7.535, 1.464, 17.802], [2.297, 1.401, 19.919], [1.783, 2.457, 11.97], [4.693, 2.216, 15.324], [8.92, 9.701, 13.478], [4.511, 8.782, 14.336], [5.468, 5.111, 13.353], [2.302, 8.168, 15.755], [8.602, 8.743, 15.264]]}, "run_times": ["melt and quench of 2 cells with the learned potential PET-MAD, 64 runs (165 atoms): 2,073 to 5,273 s each on 4 vCPUs (AMD EPYC, Intel Xeon).", "r²SCAN relaxation, 128 runs (165 atoms): 131 to 2,076 s each on 16 vCPUs (AMD EPYC, Intel Xeon).", "HSE06 single point, 4 runs (165 atoms): 405 to 463 s each on 16 vCPUs (AMD EPYC)."]}